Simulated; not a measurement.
{"formula": "La3Pt8Ag", "space_group": "R3m", "property": "plasma frequency and Fermi velocity", "method": {"name": "r²SCAN", "program": "The DFT code and BoltzTraP2 26.3.1", "known_error": "In our tests on 28 metals, its plasma frequencies missed the measured ones by 13% in the median and were mostly too high, most of all in the magnets Fe and FeSn, at 1.7 and 2.6 times the measured."}, "notes": ["BoltzTraP2 interpolated the bands from 98 irreducible k-points. The sums over the Fermi surface are at 300 K, without spin–orbit coupling. The plasma frequency is Drude's, unscreened. All electrons are taken to have one mean free path λ, which isn't calculated. Correlations that make electrons heavier are left out."], "structure": {"cell": {"a": 5.466, "c": 26.9}, "sites": [["La", "3a", 0, 0, 0], ["La", "3a", 0, 0, 0.1296], ["La", "3a", 0, 0, 0.5167], ["Pt", "3a", 0, 0, 0.3187], ["Pt", "3a", 0, 0, 0.8192], ["Pt", "9b", 0.1671, 0.8329, 0.4023], ["Pt", "9b", 0.1679, 0.8321, 0.9026], ["Ag", "3a", 0, 0, 0.6371]], "relaxed_in": "r²SCAN", "starting_structure": "a calculated one from the Alexandria database"}, "values": {"plasma_frequency_eV": 3.41, "rms_fermi_velocity_1e5_m_per_s": 3.76, "resistivity_times_mean_free_path_1e-16_ohm_m2": 17.4, "lowest_plasma_frequency_eV": 3.3, "highest_plasma_frequency_eV": 3.47, "resistivity_times_mean_free_path_along_best_axis_1e-16_ohm_m2": 16.1, "resistivity_times_mean_free_path_along_worst_axis_1e-16_ohm_m2": 20.9}, "ground_state": {"method": "r²SCAN", "program": "dft", "energy_above_hull_meV_per_atom": 0, "magnetic_order": "none"}, "notes_on_the_results": {"notes": ["The plasma frequency is 3.47 eV in the ab plane and 3.30 along c, with a root mean square of 3.41. On their own k-mesh, these sums have 0.61 states per eV and atom at the Fermi level.", "The resistivity times λ is 16.1 × 10⁻¹⁶ Ω m² in the ab plane and 20.9 along c, with a harmonic mean of 17.4."]}, "run_times": {"this_property": ["r²SCAN single point with band energies (12 atoms, 196 k-points, bands at 48 k-points): 38 s on 4 vCPUs (AMD EPYC).", "r²SCAN single point with band energies, 2 runs (12 atoms, 196 k-points): 17 s (bands at 98 k-points) and 45 s (bands at 320 k-points) on 16 vCPUs (AMD EPYC).", "BoltzTraP2, band interpolation and Boltzmann transport, 2 runs (12 atoms, 8 bands): 2 s (48 irreducible k-points) and 2 s (98 irreducible k-points) on 4 vCPUs (AMD EPYC).", "Together these used 19 vCPU-minutes."]}}